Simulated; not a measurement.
{"formula": "Pd8Cu2Sn", "space_group": "C2/m", "property": "Bader charges", "method": {"name": "r²SCAN, with Bader's analysis of the density", "program": "our DFT code", "known_error": "In our tests on over 100 crystals, our DFT code's and VASP's mean charges of an element differed by 0.01 e in the median, and by about 0.3 e at most, in perchlorates, where our DFT code's match a calculation with all the electrons."}, "notes": ["A Bader charge is not an oxidation state: in a salt it's usually smaller, and in an alloy it also counts how the atoms share the space.", "Our own script averages the atoms' charges, and gives any maximum of the density on a bond between two like atoms of a non-metal or metalloid to those atoms.", "Electrons between the atoms, as in an electride, count as an atom's unless the density has a maximum there.", "The values leave out spin–orbit coupling."], "structure": {"cell": {"a": 13.833, "b": 3.975, "c": 6.146, "beta": 106.32}, "sites": [["Pd", "4i", 0.0977, 0, 0.4622], ["Pd", "4i", 0.1829, 0, 0.9173], ["Pd", "4i", 0.3563, 0, 0.8004], ["Pd", "4i", 0.4527, 0, 0.2721], ["Cu", "4i", 0.2733, 0, 0.3617], ["Sn", "2a", 0, 0, 0]], "relaxed_in": "r²SCAN", "starting_structure": "a calculated one from the Alexandria database"}, "values": {"mean_charges_e": {"Pd": -0.18, "Cu": 0.26, "Sn": 0.93}, "mean_basin_volumes_Å3": {"Pd": 15.6, "Cu": 11.4, "Sn": 14.8}}, "ground_state": {"method": "r²SCAN", "program": "our DFT code", "energy_above_hull_meV_per_atom": 13, "magnetic_order": "none"}, "run_times": {"this_property": ["Our DFT code, r²SCAN single point with Bader charges (11 atoms, 600 k-points): 29 s on 16 vCPUs (AMD EPYC)."]}}